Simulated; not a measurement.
{"formula": "Y2AuSn", "space_group": "Amm2", "property": "plasma frequency and Fermi velocity", "method": {"name": "r²SCAN", "program": "The DFT code and BoltzTraP2 26.3.1", "known_error": "In our tests on 28 metals, its plasma frequencies missed the measured ones by 13% in the median and were mostly too high, most of all in the magnets Fe and FeSn, at 1.7 and 2.6 times the measured."}, "notes": ["BoltzTraP2 interpolated the bands from 808 irreducible k-points. The sums over the Fermi surface are at 300 K, without spin–orbit coupling. The plasma frequency is Drude's, unscreened. All electrons are taken to have one mean free path λ, which isn't calculated. Correlations that make electrons heavier are left out."], "values": {"plasma_frequency_eV": 2.82, "rms_fermi_velocity_1e5_m_per_s": 4.75, "resistivity_times_mean_free_path_1e-16_ohm_m2": 30.7, "lowest_plasma_frequency_eV": 1.92, "highest_plasma_frequency_eV": 3.97, "resistivity_times_mean_free_path_along_best_axis_1e-16_ohm_m2": 16.8, "resistivity_times_mean_free_path_along_worst_axis_1e-16_ohm_m2": 54.3}, "structure": {"cell": {"a": 4.394, "b": 4.221, "c": 11.234}, "sites": [["Y", "2a", 0, 0, 0], ["Y", "2b", 0.5, 0, 0.2804], ["Au", "2a", 0, 0, 0.7341], ["Sn", "2b", 0.5, 0, 0.562]], "relaxed_in": "r²SCAN", "starting_structure": "a calculated one from the Open Quantum Materials Database"}, "ground_state": {"method": "r²SCAN", "program": "dft", "energy_above_hull_meV_per_atom": 17, "magnetic_order": "none"}, "notes_on_the_results": {"notes": ["The plasma frequency is 3.97 eV along b, 2.10 along a and 1.92 along c, with a root mean square of 2.82. On their own k-mesh, these sums have 0.35 states per eV and atom at the Fermi level.", "The resistivity times λ is 16.8 × 10⁻¹⁶ Ω m² along b, 50.6 along a and 54.3 along c, with a harmonic mean of 30.7."]}, "run_times": {"this_property": ["r²SCAN single point with band energies, 4 runs (4 atoms, 480 k-points): from 27 s (bands at 136 k-points) to 34 s (bands at 320 k-points) on 4 vCPUs, summing to 2.0 min.", "r²SCAN single point with band energies (4 atoms, 480 k-points, bands at 808 k-points): 14 s on 16 vCPUs (AMD EPYC).", "BoltzTraP2, band interpolation and Boltzmann transport, 3 runs (4 atoms, 5 bands): from 3 s (136 irreducible k-points) to 6 s (808 irreducible k-points) on 4 vCPUs (AMD EPYC), summing to 12 s.", "Together these used 13 vCPU-minutes."]}}